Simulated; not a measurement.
{"material": "amorphous La₀.₇Ta₀.₃O₁.₈ on 4H-SiC", "family": "amorphous insulators on GaN and silicon carbide", "design": {"channel": "4H-SiC", "host": "La", "guest": "Ta", "share": 0.3, "nitrogen": 0}, "what": "one periodic stack of amorphous La₀.₇Ta₀.₃O₁.₈ and 4H-SiC(0001), with two interfaces", "formula": "La21Ta9C120H24O66Si120", "method": "Quenched from the melt with the learned potential PET-MAD, and partly relaxed in r²SCAN with the channel's inner planes held. The barriers use this stack's line-up, HSE06 edges for the channel, and dielectric-dependent PBE0 edges for the vibrating glass. The channel is two mirrored halves, whose backs are capped with hydrogen and face each other across a gap.", "check_against_measurements": {"summary": "Barriers for holes were compared with 18 photoemission values from three groups, mostly of simple oxides on GaN. A change of insulator within one group's values was 0.63 eV off, against 1.03 eV for predicting no change, but among the metal oxides alone it was hardly better than predicting no change. Barriers for electrons failed the same check (1.6 eV off, no better than no change), and oxynitrides, the interface's own dipole and the other properties are unchecked.", "properties": {"barrier for holes": {"bar": "missed, with an error in a change of 0.63 eV, where 0.5 was allowed and predicting no change gives 1.03", "least_change_taken_as_resolved": "0.65 eV"}}, "failed": {"barrier for electrons": "an error in a change of 1.63 eV, against a bar of 0.50 and 1.60 for predicting no change"}}, "known_limit": "Against 12 measured cases on GaN and SiC, ten of this method's conduction edges were within about 0.8 eV, as often high as low. MgO's was about 3 eV too low, and that of an oxide of Al and Ti 1.5 eV too high. So a change in the barrier for electrons between insulators was no better than predicting none.", "caveats": ["By our own rule, a cell is partly crystallised if its cations' strongest Bragg peak is over half a perfect crystal's. Glassy ones have 0.15 to 0.4 of it, and some lie between.", "The hybrid's gaps of these glasses can miss those of real films by about 2 eV either way. Silica's is 9.9 eV against a measured 8.9 (Afanas'ev and Stesmans, 2000), and MgO's barriers on GaN are 2.3 eV for holes and 0.1 for electrons, against a measured 1.2 and 2.8 (Supardan and colleagues, 2019)."], "quench_ps": 14.1, "partly_crystallised": false, "strongest_bragg_peak_of_the_cations": 0.374, "barriers_ev": {"electrons": 0.538, "holes": 1.995}, "r2scan_gap_at_one_k_point_ev": 1.499, "largest_force_left_ev_angstrom": 0.38, "structure_from_learned_potential": {"lattice_angstrom": [[9.228, 5.328, 0.0], [-9.228, 5.328, 0.0], [0.0, 0.0, 44.733]], "sites_fractional": [["Si", 0.9991, 0.5047, 0.6139], ["Si", 0.1703, 0.8366, 0.6141], ["Si", 0.0019, 0.0024, 0.615], ["Si", 0.1701, 0.3335, 0.6132], ["Si", 0.3337, 0.6655, 0.6139], ["Si", 0.3381, 0.1679, 0.612], ["Si", 0.4988, 0.495, 0.6117], ["Si", 0.6676, 0.8378, 0.6143], ["Si", 0.503, 0.0052, 0.6123], ["Si", 0.6678, 0.3363, 0.6066], ["Si", 0.8291, 0.6694, 0.6129], ["Si", 0.8351, 0.1745, 0.6143], ["C", 0.168, 0.6686, 0.5995], ["C", 0.3348, 0.0004, 0.5982], ["C", 0.1683, 0.1663, 0.5991], ["C", 0.3344, 0.5006, 0.5986], ["C", 0.5002, 0.8351, 0.5996], ["C", 0.5, 0.333, 0.5961], ["C", 0.6638, 0.6687, 0.5987], ["C", 0.8353, 0.0046, 0.6003], ["C", 0.6694, 0.1686, 0.5973], ["C", 0.8352, 0.5055, 0.598], ["C", 0.0009, 0.835, 0.5999], ["C", 0.0026, 0.3379, 0.5997], ["Si", 0.167, 0.667, 0.557], ["Si", 0.333, 0.9995, 0.5564], ["Si", 0.1664, 0.1661, 0.5568], ["Si", 0.3333, 0.5003, 0.5565], ["Si", 0.4999, 0.8333, 0.557], ["Si", 0.4997, 0.3331, 0.555], ["Si", 0.6661, 0.6675, 0.5566], ["Si", 0.8339, 0.0009, 0.5574], ["Si", 0.6672, 0.1667, 0.5556], ["Si", 0.8339, 0.5012, 0.5559], ["Si", 0.0004, 0.834, 0.5572], ["Si", 0.0005, 0.3341, 0.5571], ["C", 0.1667, 0.5, 0.5424], ["C", 0.3333, 0.8333, 0.5424], ["C", 0.1667, 1.0, 0.5424], ["C", 0.3333, 0.3333, 0.5424], ["C", 0.5, 0.6667, 0.5424], ["C", 0.5, 0.1667, 0.5424], ["C", 0.6667, 0.5, 0.5424], ["C", 0.8333, 0.8333, 0.5424], ["C", 0.6667, 1.0, 0.5424], ["C", 0.8333, 0.3333, 0.5424], ["C", 0.0, 0.6667, 0.5424], ["C", 0.0, 0.1667, 0.5424], ["Si", 0.1667, 0.5, 0.5], ["Si", 0.3333, 0.8333, 0.5], ["Si", 0.1667, 1.0, 0.5], ["Si", 0.3333, 0.3333, 0.5], ["Si", 0.5, 0.6667, 0.5], ["Si", 0.5, 0.1667, 0.5], ["Si", 0.6667, 0.5, 0.5], ["Si", 0.8333, 0.8333, 0.5], ["Si", 0.6667, 1.0, 0.5], ["Si", 0.8333, 0.3333, 0.5], ["Si", 0.0, 0.6667, 0.5], ["Si", 0.0, 0.1667, 0.5], ["C", 0.1667, 0.6667, 0.4859], ["C", 0.3333, 0.0, 0.4859], ["C", 0.1667, 0.1667, 0.4859], ["C", 0.3333, 0.5, 0.4859], ["C", 0.5, 0.8333, 0.4859], ["C", 0.5, 0.3333, 0.4859], ["C", 0.6667, 0.6667, 0.4859], ["C", 0.8333, 0.0, 0.4859], ["C", 0.6667, 0.1667, 0.4859], ["C", 0.8333, 0.5, 0.4859], ["C", 0.0, 0.8333, 0.4859], ["C", 0.0, 0.3333, 0.4859], ["Si", 0.1667, 0.6667, 0.4437], ["Si", 0.3333, 0.0, 0.4437], ["Si", 0.1667, 0.1667, 0.4437], ["Si", 0.3333, 0.5, 0.4437], ["Si", 0.5, 0.8333, 0.4437], ["Si", 0.5, 0.3333, 0.4437], ["Si", 0.6667, 0.6667, 0.4437], ["Si", 0.8333, 0.0, 0.4437], ["Si", 0.6667, 0.1667, 0.4437], ["Si", 0.8333, 0.5, 0.4437], ["Si", 0.0, 0.8333, 0.4437], ["Si", 0.0, 0.3333, 0.4437], ["C", 1.0, 0.5, 0.4298], ["C", 0.1667, 0.8333, 0.4298], ["C", 0.0, 0.0, 0.4298], ["C", 0.1667, 0.3333, 0.4298], ["C", 0.3333, 0.6667, 0.4298], ["C", 0.3333, 0.1667, 0.4298], ["C", 0.5, 0.5, 0.4298], ["C", 0.6667, 0.8333, 0.4298], ["C", 0.5, 1.0, 0.4298], ["C", 0.6667, 0.3333, 0.4298], ["C", 0.8333, 0.6667, 0.4298], ["C", 0.8333, 0.1667, 0.4298], ["Si", 1.0, 0.5, 0.3875], ["Si", 0.1667, 0.8333, 0.3875], ["Si", 0.0, 0.0, 0.3875], ["Si", 0.1667, 0.3333, 0.3875], ["Si", 0.3333, 0.6667, 0.3875], ["Si", 0.3333, 0.1667, 0.3875], ["Si", 0.5, 0.5, 0.3875], ["Si", 0.6667, 0.8333, 0.3875], ["Si", 0.5, 1.0, 0.3875], ["Si", 0.6667, 0.3333, 0.3875], ["Si", 0.8333, 0.6667, 0.3875], ["Si", 0.8333, 0.1667, 0.3875], ["C", 0.1667, 0.6667, 0.3734], ["C", 0.3333, 0.0, 0.3734], ["C", 0.1667, 0.1667, 0.3734], ["C", 0.3333, 0.5, 0.3734], ["C", 0.5, 0.8333, 0.3734], ["C", 0.5, 0.3333, 0.3734], ["C", 0.6667, 0.6667, 0.3734], ["C", 0.8333, 0.0, 0.3734], ["C", 0.6667, 0.1667, 0.3734], ["C", 0.8333, 0.5, 0.3734], ["C", 0.0, 0.8333, 0.3734], ["C", 0.0, 0.3333, 0.3734], ["H", 0.1667, 0.6667, 0.3495], ["H", 0.3333, 0.0, 0.3495], ["H", 0.1667, 0.1667, 0.3495], ["H", 0.3333, 0.5, 0.3495], ["H", 0.5, 0.8333, 0.3495], ["H", 0.5, 0.3333, 0.3495], ["H", 0.6667, 0.6667, 0.3495], ["H", 0.8333, 0.0, 0.3495], ["H", 0.6667, 0.1667, 0.3495], ["H", 0.8333, 0.5, 0.3495], ["H", 0.0, 0.8333, 0.3495], ["H", 0.0, 0.3333, 0.3495], ["Si", 0.9981, 0.4995, 0.0022], ["Si", 0.1674, 0.834, 0.0024], ["Si", 0.9999, 0.0063, 0.9976], ["Si", 0.1665, 0.3346, 0.0004], ["Si", 0.3273, 0.6681, 0.9993], ["Si", 0.3299, 0.1617, 0.9989], ["Si", 0.5036, 0.4978, 0.9983], ["Si", 0.6628, 0.8314, 0.9987], ["Si", 0.4986, 0.0031, 0.001], ["Si", 0.6648, 0.3321, 0.0021], ["Si", 0.8309, 0.6651, 0.0], ["Si", 0.8333, 0.169, 0.0005], ["C", 0.1646, 0.6665, 0.0154], ["C", 0.3322, 0.0004, 0.0151], ["C", 0.1663, 0.1669, 0.0134], ["C", 0.3361, 0.5032, 0.0122], ["C", 0.4969, 0.8333, 0.0131], ["C", 0.4956, 0.3299, 0.0137], ["C", 0.6654, 0.6662, 0.0135], ["C", 0.8315, 0.9989, 0.013], ["C", 0.6659, 0.1665, 0.0149], ["C", 0.8318, 0.5004, 0.015], ["C", 0.9985, 0.8361, 0.0124], ["C", 0.0006, 0.3343, 0.0147], ["Si", 0.1668, 0.6667, 0.057], ["Si", 0.3334, 0.0006, 0.0568], ["Si", 0.1664, 0.1664, 0.0559], ["Si", 0.3344, 0.5009, 0.0556], ["Si", 0.4995, 0.8331, 0.0559], ["Si", 0.4986, 0.3326, 0.0561], ["Si", 0.6663, 0.6666, 0.0559], ["Si", 0.8332, 0.9994, 0.0557], ["Si", 0.6665, 0.1664, 0.0567], ["Si", 0.833, 0.5003, 0.0568], ["Si", 0.9992, 0.8343, 0.0558], ["Si", 0.0001, 0.3333, 0.0567], ["C", 0.1667, 0.5, 0.0702], ["C", 0.3333, 0.8333, 0.0702], ["C", 0.1667, 1.0, 0.0702], ["C", 0.3333, 0.3333, 0.0702], ["C", 0.5, 0.6667, 0.0702], ["C", 0.5, 0.1667, 0.0702], ["C", 0.6667, 0.5, 0.0702], ["C", 0.8333, 0.8333, 0.0702], ["C", 0.6667, 1.0, 0.0702], ["C", 0.8333, 0.3333, 0.0702], ["C", 0.0, 0.6667, 0.0702], ["C", 0.0, 0.1667, 0.0702], ["Si", 0.1667, 0.5, 0.1126], ["Si", 0.3333, 0.8333, 0.1126], ["Si", 0.1667, 1.0, 0.1126], ["Si", 0.3333, 0.3333, 0.1126], ["Si", 0.5, 0.6667, 0.1126], ["Si", 0.5, 0.1667, 0.1126], ["Si", 0.6667, 0.5, 0.1126], ["Si", 0.8333, 0.8333, 0.1126], ["Si", 0.6667, 1.0, 0.1126], ["Si", 0.8333, 0.3333, 0.1126], ["Si", 0.0, 0.6667, 0.1126], ["Si", 0.0, 0.1667, 0.1126], ["C", 0.1667, 0.6667, 0.1267], ["C", 0.3333, 0.0, 0.1267], ["C", 0.1667, 0.1667, 0.1267], ["C", 0.3333, 0.5, 0.1267], ["C", 0.5, 0.8333, 0.1267], ["C", 0.5, 0.3333, 0.1267], ["C", 0.6667, 0.6667, 0.1267], ["C", 0.8333, 0.0, 0.1267], ["C", 0.6667, 0.1667, 0.1267], ["C", 0.8333, 0.5, 0.1267], ["C", 0.0, 0.8333, 0.1267], ["C", 0.0, 0.3333, 0.1267], ["Si", 0.1667, 0.6667, 0.1689], ["Si", 0.3333, 0.0, 0.1689], ["Si", 0.1667, 0.1667, 0.1689], ["Si", 0.3333, 0.5, 0.1689], ["Si", 0.5, 0.8333, 0.1689], ["Si", 0.5, 0.3333, 0.1689], ["Si", 0.6667, 0.6667, 0.1689], ["Si", 0.8333, 0.0, 0.1689], ["Si", 0.6667, 0.1667, 0.1689], ["Si", 0.8333, 0.5, 0.1689], ["Si", 0.0, 0.8333, 0.1689], ["Si", 0.0, 0.3333, 0.1689], ["C", 1.0, 0.5, 0.1828], ["C", 0.1667, 0.8333, 0.1828], ["C", 0.0, 0.0, 0.1828], ["C", 0.1667, 0.3333, 0.1828], ["C", 0.3333, 0.6667, 0.1828], ["C", 0.3333, 0.1667, 0.1828], ["C", 0.5, 0.5, 0.1828], ["C", 0.6667, 0.8333, 0.1828], ["C", 0.5, 1.0, 0.1828], ["C", 0.6667, 0.3333, 0.1828], ["C", 0.8333, 0.6667, 0.1828], ["C", 0.8333, 0.1667, 0.1828], ["Si", 1.0, 0.5, 0.2251], ["Si", 0.1667, 0.8333, 0.2251], ["Si", 0.0, 0.0, 0.2251], ["Si", 0.1667, 0.3333, 0.2251], ["Si", 0.3333, 0.6667, 0.2251], ["Si", 0.3333, 0.1667, 0.2251], ["Si", 0.5, 0.5, 0.2251], ["Si", 0.6667, 0.8333, 0.2251], ["Si", 0.5, 1.0, 0.2251], ["Si", 0.6667, 0.3333, 0.2251], ["Si", 0.8333, 0.6667, 0.2251], ["Si", 0.8333, 0.1667, 0.2251], ["C", 0.1667, 0.6667, 0.2392], ["C", 0.3333, 0.0, 0.2392], ["C", 0.1667, 0.1667, 0.2392], ["C", 0.3333, 0.5, 0.2392], ["C", 0.5, 0.8333, 0.2392], ["C", 0.5, 0.3333, 0.2392], ["C", 0.6667, 0.6667, 0.2392], ["C", 0.8333, 0.0, 0.2392], ["C", 0.6667, 0.1667, 0.2392], ["C", 0.8333, 0.5, 0.2392], ["C", 0.0, 0.8333, 0.2392], ["C", 0.0, 0.3333, 0.2392], ["H", 0.1667, 0.6667, 0.2632], ["H", 0.3333, 0.0, 0.2632], ["H", 0.1667, 0.1667, 0.2632], ["H", 0.3333, 0.5, 0.2632], ["H", 0.5, 0.8333, 0.2632], ["H", 0.5, 0.3333, 0.2632], ["H", 0.6667, 0.6667, 0.2632], ["H", 0.8333, 0.0, 0.2632], ["H", 0.6667, 0.1667, 0.2632], ["H", 0.8333, 0.5, 0.2632], ["H", 0.0, 0.8333, 0.2632], ["H", 0.0, 0.3333, 0.2632], ["O", 0.1506, 0.6818, 0.7097], ["La", 0.0316, 0.7462, 0.8377], ["O", 0.4179, 0.5823, 0.8692], ["O", 0.7293, 0.8193, 0.7194], ["O", 0.1057, 0.3773, 0.856], ["O", 0.9269, 0.6867, 0.7407], ["O", 0.987, 0.5119, 0.6502], ["O", 0.8304, 0.9227, 0.8211], ["La", 0.4446, 0.6084, 0.9265], ["O", 0.0741, 0.1004, 0.7926], ["O", 0.4108, 0.8465, 0.7573], ["La", 0.9157, 0.8313, 0.9195], ["O", 0.7187, 0.5148, 0.7026], ["O", 0.0949, 0.0571, 0.9023], ["O", 0.6396, 0.4109, 0.7665], ["Ta", 0.7125, 0.012, 0.8105], ["Ta", 0.7139, 0.4769, 0.9346], ["O", 0.6502, 0.8246, 0.9621], ["La", 0.4577, 0.331, 0.873], ["O", 0.4962, 0.4659, 0.6473], ["O", 0.8248, 0.6527, 0.9632], ["O", 0.8254, 0.1907, 0.6504], ["O", 0.9628, 0.2051, 0.9082], ["O", 0.911, 0.8082, 0.868], ["La", 0.2079, 0.1584, 0.6862], ["La", 0.9842, 0.7499, 0.6856], ["O", 0.9091, 0.5044, 0.8462], ["La", 0.672, 0.7321, 0.8545], ["O", 0.5558, 0.2095, 0.8502], ["La", 0.9153, 0.8955, 0.7586], ["Ta", 0.7914, 0.4753, 0.7399], ["O", 0.1712, 0.8329, 0.9131], ["O", 0.4928, 0.0145, 0.9643], ["O", 0.8128, 0.6649, 0.6489], ["O", 0.2258, 0.9883, 0.8412], ["O", 0.6, 0.9739, 0.7129], ["O", 0.6937, 0.3321, 0.9083], ["O", 0.8337, 0.1751, 0.9648], ["La", 0.1203, 0.4591, 0.6829], ["O", 0.3322, 0.6587, 0.6507], ["O", 0.0083, 0.0254, 0.9602], ["La", 0.9204, 0.39, 0.8871], ["O", 0.1795, 0.8325, 0.9655], ["La", 0.3789, 0.855, 0.6837], ["Ta", 0.3404, 0.9934, 0.9345], ["O", 0.1236, 0.8758, 0.7873], ["O", 0.3875, 0.1192, 0.9033], ["O", 0.3179, 0.1333, 0.9621], ["O", 0.0525, 0.2428, 0.7046], ["O", 0.6665, 0.3393, 0.9658], ["O", 0.5168, 0.0261, 0.6484], ["O", 0.4459, 0.9114, 0.9128], ["O", 0.6222, 0.1189, 0.796], ["Ta", 0.2302, 0.0819, 0.8034], ["O", 0.3769, 0.1819, 0.776], ["O", 0.3612, 0.1764, 0.6477], ["O", 0.5618, 0.8779, 0.8346], ["O", 0.4272, 0.6648, 0.714], ["O", 0.2859, 0.3449, 0.9105], ["O", 0.8328, 0.169, 0.8364], ["O", 0.9232, 0.5854, 0.9182], ["La", 0.5334, 0.108, 0.7476], ["O", 0.1779, 0.3307, 0.6493], ["O", 0.4195, 0.1199, 0.7042], ["O", 0.9282, 0.4761, 0.769], ["O", 0.2324, 0.7148, 0.8482], ["La", 0.4236, 0.971, 0.8624], ["O", 0.1639, 0.3299, 0.9641], ["Ta", 0.2605, 0.5552, 0.8458], ["La", 0.0226, 0.1193, 0.8527], ["O", 0.6005, 0.4946, 0.8296], ["O", 0.6304, 0.5493, 0.9066], ["La", 0.8343, 0.0442, 0.6882], ["La", 0.4468, 0.4465, 0.7899], ["Ta", 0.1248, 0.655, 0.937], ["O", 0.669, 0.8417, 0.651], ["O", 0.2959, 0.5433, 0.8062], ["La", 0.612, 0.2667, 0.673], ["O", 0.1731, 0.5635, 0.9084], ["O", 0.0052, 0.5117, 0.9656], ["O", 0.5741, 0.6762, 0.7699], ["O", 0.2873, 0.2538, 0.8299], ["La", 0.7252, 0.3521, 0.8153], ["Ta", 0.5591, 0.8027, 0.7423], ["La", 0.6925, 0.0218, 0.93], ["O", 0.7049, 0.8449, 0.9009], ["La", 0.1509, 0.6918, 0.7601], ["O", 0.5229, 0.4954, 0.9617], ["La", 0.5954, 0.6349, 0.6816], ["Ta", 0.1169, 0.2057, 0.929], ["O", 0.7513, 0.2989, 0.7205], ["O", 0.3022, 0.6667, 0.9621], ["O", 0.7281, 0.9708, 0.7684], ["O", 0.1804, 0.8427, 0.6508], ["O", 0.0338, 0.9614, 0.7135], ["O", 0.0051, 0.0041, 0.6518]]}, "structure_after_r2scan": {"lattice_angstrom": [[9.228, 5.328, 0.0], [-9.228, 5.328, 0.0], [0.0, 0.0, 44.733]], "sites_fractional": [["Si", 0.0019, 0.502, 0.6144], ["Si", 0.1704, 0.8348, 0.6146], ["Si", 0.0026, 0.0008, 0.6151], ["Si", 0.1716, 0.3312, 0.613], ["Si", 0.3329, 0.6626, 0.6139], ["Si", 0.3392, 0.1654, 0.6123], ["Si", 0.4995, 0.4963, 0.6116], ["Si", 0.6672, 0.8347, 0.6146], ["Si", 0.5001, 0.9989, 0.6121], ["Si", 0.6685, 0.336, 0.6017], ["Si", 0.8317, 0.6698, 0.613], ["Si", 0.8366, 0.1722, 0.6145], ["C", 0.1676, 0.6669, 0.5997], ["C", 0.3346, 0.9983, 0.5982], ["C", 0.1697, 0.1644, 0.5991], ["C", 0.3346, 0.499, 0.5984], ["C", 0.5003, 0.832, 0.5994], ["C", 0.5006, 0.3326, 0.5963], ["C", 0.6659, 0.6677, 0.5988], ["C", 0.8351, 0.0028, 0.6006], ["C", 0.6687, 0.1675, 0.5983], ["C", 0.8363, 0.5036, 0.5987], ["C", 0.0019, 0.8341, 0.5999], ["C", 0.0031, 0.3354, 0.5998], ["Si", 0.1672, 0.6666, 0.5572], ["Si", 0.3323, 0.9985, 0.5565], ["Si", 0.1665, 0.1653, 0.5569], ["Si", 0.3335, 0.5004, 0.5566], ["Si", 0.4993, 0.8321, 0.557], ["Si", 0.4989, 0.3329, 0.5545], ["Si", 0.6664, 0.6679, 0.5567], ["Si", 0.8343, 0.0007, 0.5576], ["Si", 0.6668, 0.1658, 0.5552], ["Si", 0.8349, 0.5017, 0.5554], ["Si", 0.0006, 0.8342, 0.5573], ["Si", 0.0013, 0.3337, 0.5572], ["C", 0.1667, 0.5, 0.5424], ["C", 0.3333, 0.8333, 0.5424], ["C", 0.1667, 1.0, 0.5424], ["C", 0.3333, 0.3333, 0.5424], ["C", 0.5, 0.6667, 0.5424], ["C", 0.5, 0.1667, 0.5424], ["C", 0.6667, 0.5, 0.5424], ["C", 0.8333, 0.8333, 0.5424], ["C", 0.6667, 1.0, 0.5424], ["C", 0.8333, 0.3333, 0.5424], ["C", 0.0, 0.6667, 0.5424], ["C", 0.0, 0.1667, 0.5424], ["Si", 0.1667, 0.5, 0.5], ["Si", 0.3333, 0.8333, 0.5], ["Si", 0.1667, 1.0, 0.5], ["Si", 0.3333, 0.3333, 0.5], ["Si", 0.5, 0.6667, 0.5], ["Si", 0.5, 0.1667, 0.5], ["Si", 0.6667, 0.5, 0.5], ["Si", 0.8333, 0.8333, 0.5], ["Si", 0.6667, 1.0, 0.5], ["Si", 0.8333, 0.3333, 0.5], ["Si", 0.0, 0.6667, 0.5], ["Si", 0.0, 0.1667, 0.5], ["C", 0.1667, 0.6667, 0.4859], ["C", 0.3333, 0.0, 0.4859], ["C", 0.1667, 0.1667, 0.4859], ["C", 0.3333, 0.5, 0.4859], ["C", 0.5, 0.8333, 0.4859], ["C", 0.5, 0.3333, 0.4859], ["C", 0.6667, 0.6667, 0.4859], ["C", 0.8333, 0.0, 0.4859], ["C", 0.6667, 0.1667, 0.4859], ["C", 0.8333, 0.5, 0.4859], ["C", 0.0, 0.8333, 0.4859], ["C", 0.0, 0.3333, 0.4859], ["Si", 0.1667, 0.6667, 0.4437], ["Si", 0.3333, 0.0, 0.4437], ["Si", 0.1667, 0.1667, 0.4437], ["Si", 0.3333, 0.5, 0.4437], ["Si", 0.5, 0.8333, 0.4437], ["Si", 0.5, 0.3333, 0.4437], ["Si", 0.6667, 0.6667, 0.4437], ["Si", 0.8333, 0.0, 0.4437], ["Si", 0.6667, 0.1667, 0.4437], ["Si", 0.8333, 0.5, 0.4437], ["Si", 0.0, 0.8333, 0.4437], ["Si", 0.0, 0.3333, 0.4437], ["C", 1.0, 0.5, 0.4298], ["C", 0.1667, 0.8333, 0.4298], ["C", 0.0, 0.0, 0.4298], ["C", 0.1667, 0.3333, 0.4298], ["C", 0.3333, 0.6667, 0.4298], ["C", 0.3333, 0.1667, 0.4298], ["C", 0.5, 0.5, 0.4298], ["C", 0.6667, 0.8333, 0.4298], ["C", 0.5, 1.0, 0.4298], ["C", 0.6667, 0.3333, 0.4298], ["C", 0.8333, 0.6667, 0.4298], ["C", 0.8333, 0.1667, 0.4298], ["Si", 1.0, 0.5, 0.3875], ["Si", 0.1667, 0.8333, 0.3875], ["Si", 0.0, 0.0, 0.3875], ["Si", 0.1667, 0.3333, 0.3875], ["Si", 0.3333, 0.6667, 0.3875], ["Si", 0.3333, 0.1667, 0.3875], ["Si", 0.5, 0.5, 0.3875], ["Si", 0.6667, 0.8333, 0.3875], ["Si", 0.5, 1.0, 0.3875], ["Si", 0.6667, 0.3333, 0.3875], ["Si", 0.8333, 0.6667, 0.3875], ["Si", 0.8333, 0.1667, 0.3875], ["C", 0.1667, 0.6667, 0.3734], ["C", 0.3333, 0.0, 0.3734], ["C", 0.1667, 0.1667, 0.3734], ["C", 0.3333, 0.5, 0.3734], ["C", 0.5, 0.8333, 0.3734], ["C", 0.5, 0.3333, 0.3734], ["C", 0.6667, 0.6667, 0.3734], ["C", 0.8333, 0.0, 0.3734], ["C", 0.6667, 0.1667, 0.3734], ["C", 0.8333, 0.5, 0.3734], ["C", 0.0, 0.8333, 0.3734], ["C", 0.0, 0.3333, 0.3734], ["H", 0.1667, 0.6667, 0.3495], ["H", 0.3333, 0.0, 0.3495], ["H", 0.1667, 0.1667, 0.3495], ["H", 0.3333, 0.5, 0.3495], ["H", 0.5, 0.8333, 0.3495], ["H", 0.5, 0.3333, 0.3495], ["H", 0.6667, 0.6667, 0.3495], ["H", 0.8333, 0.0, 0.3495], ["H", 0.6667, 0.1667, 0.3495], ["H", 0.8333, 0.5, 0.3495], ["H", 0.0, 0.8333, 0.3495], ["H", 0.0, 0.3333, 0.3495], ["Si", 0.9972, 0.4986, 0.0009], ["Si", 0.1661, 0.8331, 0.0006], ["Si", 0.9973, 0.003, 0.9982], ["Si", 0.1649, 0.3319, 0.0002], ["Si", 0.3281, 0.666, 0.9998], ["Si", 0.3282, 0.1617, 0.9982], ["Si", 0.4974, 0.4989, 0.9994], ["Si", 0.6634, 0.8314, 0.9988], ["Si", 0.4978, 0.0026, 0.0006], ["Si", 0.6624, 0.3321, 0.0016], ["Si", 0.8294, 0.6614, 0.999], ["Si", 0.8322, 0.1686, 0.0008], ["C", 0.1634, 0.666, 0.0144], ["C", 0.3307, 0.9994, 0.0142], ["C", 0.1649, 0.1651, 0.0134], ["C", 0.3311, 0.5008, 0.0135], ["C", 0.4968, 0.8331, 0.013], ["C", 0.4938, 0.3299, 0.0135], ["C", 0.6656, 0.6658, 0.0134], ["C", 0.8306, 0.9988, 0.0134], ["C", 0.6643, 0.1665, 0.0147], ["C", 0.8312, 0.4984, 0.0145], ["C", 0.9971, 0.8331, 0.012], ["C", 0.0002, 0.3344, 0.0143], ["Si", 0.1662, 0.6664, 0.0565], ["Si", 0.3329, 0.0002, 0.0563], ["Si", 0.1665, 0.1661, 0.0558], ["Si", 0.3329, 0.5002, 0.0559], ["Si", 0.4994, 0.8331, 0.0558], ["Si", 0.498, 0.3322, 0.0559], ["Si", 0.6668, 0.6666, 0.0557], ["Si", 0.833, 0.9993, 0.0558], ["Si", 0.6661, 0.1664, 0.0565], ["Si", 0.833, 0.4998, 0.0565], ["Si", 0.9991, 0.8334, 0.0555], ["Si", 0.0003, 0.3337, 0.0563], ["C", 0.1667, 0.5, 0.0702], ["C", 0.3333, 0.8333, 0.0702], ["C", 0.1667, 1.0, 0.0702], ["C", 0.3333, 0.3333, 0.0702], ["C", 0.5, 0.6667, 0.0702], ["C", 0.5, 0.1667, 0.0702], ["C", 0.6667, 0.5, 0.0702], ["C", 0.8333, 0.8333, 0.0702], ["C", 0.6667, 1.0, 0.0702], ["C", 0.8333, 0.3333, 0.0702], ["C", 0.0, 0.6667, 0.0702], ["C", 0.0, 0.1667, 0.0702], ["Si", 0.1667, 0.5, 0.1126], ["Si", 0.3333, 0.8333, 0.1126], ["Si", 0.1667, 1.0, 0.1126], ["Si", 0.3333, 0.3333, 0.1126], ["Si", 0.5, 0.6667, 0.1126], ["Si", 0.5, 0.1667, 0.1126], ["Si", 0.6667, 0.5, 0.1126], ["Si", 0.8333, 0.8333, 0.1126], ["Si", 0.6667, 1.0, 0.1126], ["Si", 0.8333, 0.3333, 0.1126], ["Si", 0.0, 0.6667, 0.1126], ["Si", 0.0, 0.1667, 0.1126], ["C", 0.1667, 0.6667, 0.1267], ["C", 0.3333, 0.0, 0.1267], ["C", 0.1667, 0.1667, 0.1267], ["C", 0.3333, 0.5, 0.1267], ["C", 0.5, 0.8333, 0.1267], ["C", 0.5, 0.3333, 0.1267], ["C", 0.6667, 0.6667, 0.1267], ["C", 0.8333, 0.0, 0.1267], ["C", 0.6667, 0.1667, 0.1267], ["C", 0.8333, 0.5, 0.1267], ["C", 0.0, 0.8333, 0.1267], ["C", 0.0, 0.3333, 0.1267], ["Si", 0.1667, 0.6667, 0.1689], ["Si", 0.3333, 0.0, 0.1689], ["Si", 0.1667, 0.1667, 0.1689], ["Si", 0.3333, 0.5, 0.1689], ["Si", 0.5, 0.8333, 0.1689], ["Si", 0.5, 0.3333, 0.1689], ["Si", 0.6667, 0.6667, 0.1689], ["Si", 0.8333, 0.0, 0.1689], ["Si", 0.6667, 0.1667, 0.1689], ["Si", 0.8333, 0.5, 0.1689], ["Si", 0.0, 0.8333, 0.1689], ["Si", 0.0, 0.3333, 0.1689], ["C", 1.0, 0.5, 0.1828], ["C", 0.1667, 0.8333, 0.1828], ["C", 0.0, 0.0, 0.1828], ["C", 0.1667, 0.3333, 0.1828], ["C", 0.3333, 0.6667, 0.1828], ["C", 0.3333, 0.1667, 0.1828], ["C", 0.5, 0.5, 0.1828], ["C", 0.6667, 0.8333, 0.1828], ["C", 0.5, 1.0, 0.1828], ["C", 0.6667, 0.3333, 0.1828], ["C", 0.8333, 0.6667, 0.1828], ["C", 0.8333, 0.1667, 0.1828], ["Si", 1.0, 0.5, 0.2251], ["Si", 0.1667, 0.8333, 0.2251], ["Si", 0.0, 0.0, 0.2251], ["Si", 0.1667, 0.3333, 0.2251], ["Si", 0.3333, 0.6667, 0.2251], ["Si", 0.3333, 0.1667, 0.2251], ["Si", 0.5, 0.5, 0.2251], ["Si", 0.6667, 0.8333, 0.2251], ["Si", 0.5, 1.0, 0.2251], ["Si", 0.6667, 0.3333, 0.2251], ["Si", 0.8333, 0.6667, 0.2251], ["Si", 0.8333, 0.1667, 0.2251], ["C", 0.1667, 0.6667, 0.2392], ["C", 0.3333, 0.0, 0.2392], ["C", 0.1667, 0.1667, 0.2392], ["C", 0.3333, 0.5, 0.2392], ["C", 0.5, 0.8333, 0.2392], ["C", 0.5, 0.3333, 0.2392], ["C", 0.6667, 0.6667, 0.2392], ["C", 0.8333, 0.0, 0.2392], ["C", 0.6667, 0.1667, 0.2392], ["C", 0.8333, 0.5, 0.2392], ["C", 0.0, 0.8333, 0.2392], ["C", 0.0, 0.3333, 0.2392], ["H", 0.1667, 0.6667, 0.2632], ["H", 0.3333, 0.0, 0.2632], ["H", 0.1667, 0.1667, 0.2632], ["H", 0.3333, 0.5, 0.2632], ["H", 0.5, 0.8333, 0.2632], ["H", 0.5, 0.3333, 0.2632], ["H", 0.6667, 0.6667, 0.2632], ["H", 0.8333, 0.0, 0.2632], ["H", 0.6667, 0.1667, 0.2632], ["H", 0.8333, 0.5, 0.2632], ["H", 0.0, 0.8333, 0.2632], ["H", 0.0, 0.3333, 0.2632], ["O", 0.1614, 0.6637, 0.7105], ["La", 0.0796, 0.7519, 0.8475], ["O", 0.4501, 0.564, 0.8665], ["O", 0.7497, 0.8119, 0.719], ["O", 0.1441, 0.3685, 0.8536], ["O", 0.9332, 0.6612, 0.7437], ["O", 0.9905, 0.5059, 0.6508], ["O", 0.8473, 0.9065, 0.8175], ["La", 0.4708, 0.6163, 0.9259], ["O", 0.0935, 0.0803, 0.7934], ["O", 0.4242, 0.8247, 0.7578], ["La", 0.9219, 0.828, 0.9222], ["O", 0.7381, 0.4955, 0.7018], ["O", 0.1346, 0.04, 0.9079], ["O", 0.6597, 0.3783, 0.7658], ["Ta", 0.7336, 0.0019, 0.81], ["Ta", 0.7635, 0.4606, 0.9329], ["O", 0.6565, 0.8288, 0.9622], ["La", 0.4762, 0.3284, 0.8716], ["O", 0.4972, 0.4675, 0.647], ["O", 0.8287, 0.6434, 0.962], ["O", 0.8238, 0.1863, 0.6507], ["O", 0.991, 0.1828, 0.9059], ["O", 0.9448, 0.8384, 0.8684], ["La", 0.2109, 0.1357, 0.6864], ["La", 0.9909, 0.7266, 0.6873], ["O", 0.9553, 0.5071, 0.8436], ["La", 0.7018, 0.7244, 0.8529], ["O", 0.6154, 0.2291, 0.8551], ["La", 0.9243, 0.8731, 0.7606], ["Ta", 0.8112, 0.4496, 0.739], ["O", 0.2044, 0.8243, 0.9096], ["O", 0.4939, 0.0163, 0.9638], ["O", 0.8219, 0.6646, 0.6491], ["O", 0.2734, 0.9952, 0.8419], ["O", 0.6037, 0.9481, 0.7125], ["O", 0.7543, 0.3043, 0.9125], ["O", 0.8344, 0.1779, 0.9651], ["La", 0.1217, 0.4421, 0.6833], ["O", 0.328, 0.6525, 0.6505], ["O", 0.002, 0.0154, 0.961], ["La", 0.9653, 0.3801, 0.8847], ["O", 0.1788, 0.831, 0.9631], ["La", 0.3846, 0.8432, 0.6843], ["Ta", 0.3521, 0.9958, 0.9327], ["O", 0.1398, 0.8512, 0.7921], ["O", 0.4234, 0.1307, 0.9033], ["O", 0.3125, 0.1357, 0.9608], ["O", 0.0617, 0.2238, 0.7047], ["O", 0.6596, 0.3413, 0.9652], ["O", 0.5159, 0.0138, 0.6482], ["O", 0.4734, 0.9208, 0.9122], ["O", 0.6242, 0.0997, 0.8008], ["Ta", 0.2535, 0.0653, 0.8023], ["O", 0.3872, 0.156, 0.7722], ["O", 0.3713, 0.1763, 0.6477], ["O", 0.5919, 0.8676, 0.8358], ["O", 0.4453, 0.6367, 0.7161], ["O", 0.3093, 0.3397, 0.91], ["O", 0.8637, 0.1599, 0.8348], ["O", 0.9576, 0.5903, 0.9136], ["La", 0.5578, 0.091, 0.7491], ["O", 0.1793, 0.3245, 0.6491], ["O", 0.443, 0.1062, 0.7043], ["O", 0.951, 0.4424, 0.765], ["O", 0.2795, 0.7131, 0.8489], ["La", 0.4732, 0.9835, 0.8618], ["O", 0.1648, 0.3218, 0.9637], ["Ta", 0.2973, 0.549, 0.8433], ["La", 0.0453, 0.1027, 0.8517], ["O", 0.6324, 0.4889, 0.8272], ["O", 0.6587, 0.5134, 0.9074], ["La", 0.8378, 0.0357, 0.6881], ["La", 0.4767, 0.4343, 0.788], ["Ta", 0.1477, 0.6527, 0.9358], ["O", 0.6675, 0.8333, 0.6513], ["O", 0.3292, 0.5378, 0.8035], ["La", 0.6214, 0.2476, 0.6731], ["O", 0.1975, 0.5551, 0.9085], ["O", 0.9999, 0.5106, 0.9636], ["O", 0.6137, 0.6749, 0.7707], ["O", 0.3221, 0.2481, 0.8262], ["La", 0.7582, 0.3482, 0.816], ["Ta", 0.5735, 0.7843, 0.7425], ["La", 0.7143, 0.027, 0.9299], ["O", 0.7082, 0.8172, 0.9016], ["La", 0.1633, 0.6726, 0.7623], ["O", 0.4959, 0.502, 0.9635], ["La", 0.6171, 0.6274, 0.6814], ["Ta", 0.1506, 0.1988, 0.9302], ["O", 0.7668, 0.2728, 0.7177], ["O", 0.3079, 0.6639, 0.9623], ["O", 0.739, 0.9707, 0.7672], ["O", 0.1816, 0.8418, 0.6513], ["O", 0.0597, 0.9377, 0.7157], ["O", 0.0054, 0.0028, 0.6519]]}, "definitions": "The barrier for holes is the channel's valence edge less the insulator's, and that for electrons is the insulator's conduction edge less the channel's. By our own rule, the glass's valence edge passes over one filled level for every 20 anions, which in oxides usually puts it 0.2 to 0.7 eV under the highest, and with nitrogen can put it further. Its conduction edge passes over up to as many empty levels that are spread over fewer than ten atoms.", "run_times": ["r²SCAN and HSE06 on the channel's crystal (8 atoms): 8 s on 16 vCPUs (Intel Xeon).", "melt, quench and vibrations of the glass with PET-MAD, 6 runs (95 atoms): 2,157 to 3,503 s each on 4 vCPUs (AMD EPYC).", "r²SCAN relaxation of the glass in the DFT code, 6 runs (95 atoms): 153 to 1,189 s each on 16 vCPUs (AMD EPYC, Intel Xeon).", "levels of the glass in the DFT code, once with HSE06 and twice with dielectric-dependent PBE0, 6 runs (95 atoms): 379 to 467 s each on 16 vCPUs (AMD EPYC, Intel Xeon).", "melt and quench of the insulator on the channel with PET-MAD, 10 runs (264 atoms): 1,198 to 1,435 s each on 16 vCPUs (AMD EPYC).", "r²SCAN relaxation of the stack in the DFT code, 10 runs (360 atoms): 215 to 1,100 s each on 16 vCPUs (AMD EPYC, Intel Xeon)."]}